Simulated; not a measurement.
{"material": "amorphous Hf₈₀Ta₂₀ oxide", "nominal_atomic_percent": {"Hf": 25.81, "O": 67.74, "Ta": 6.45}, "how_its_cells_were_made": "The learned potential PET-MAD-S 1.6 cooled 6 melts of about 98 atoms (starting temperature 4300 to 4500 K) at 94 to 99 K/ps, with its pressure corrected to DFT's, to 45% of their starting temperature, and then to 300 K in a few ps. VASP, in r²SCAN+rVV10 without spin, then relaxed each glass's atoms and volume at 0 K. Springs kept the hot anions from pairing. So fast a quench leaves more disorder than a real glass has, and the composition may really crystallise or unmix.", "cell": "Number 5 of 6. One cell's values scatter about the glass's.", "atoms_in_the_cell": {"Hf": 25, "O": 70, "Ta": 8}, "structure": {"method": "A learned potential's quench, last relaxed in r²SCAN+rVV10 by our DFT code.", "cubic_cell_side_angstrom": 10.905, "positions_angstrom": {"Hf": [[1.01, 2.59, 6.07], [6.78, 8.52, 8.97], [10.64, 2.33, 2.7], [2.22, 5.02, 3.28], [1.01, 5.85, 6.29], [3.51, 7.65, 4.67], [8.6, 5.71, 8.92], [7.93, 0.11, 10.7], [10.69, 8.22, 8.06], [6.91, 2.32, 8.9], [5.44, 4.22, 3.77], [7.28, 2.04, 5.16], [9.25, 8.22, 0.32], [9.85, 5.23, 1.47], [1.64, 10.77, 7.94], [2.97, 2.52, 0.76], [4.14, 1.6, 6.42], [7.01, 7.57, 3.1], [6.05, 5.21, 10.84], [0.8, 10.88, 0.74], [10.34, 7.54, 4.03], [8.87, 10.47, 3.44], [9.48, 0.97, 7.22], [3.43, 7.22, 8.5], [4.26, 10.59, 9.86]], "O": [[4.25, 1.29, 0.03], [8.68, 1.77, 3.5], [8.29, 0.13, 5.46], [2.84, 6.92, 6.49], [4.7, 9.37, 0.55], [8.65, 1.11, 9.08], [6.23, 6.85, 1.31], [10.67, 6.13, 8.34], [2.79, 7.97, 10.42], [1.38, 9.14, 1.49], [9.76, 4.11, 9.71], [6.75, 6.6, 9.37], [8.74, 6.0, 2.96], [4.63, 5.48, 8.07], [5.92, 0.56, 6.16], [6.26, 10.9, 9.39], [0.5, 4.1, 7.35], [10.37, 9.45, 4.21], [2.55, 0.62, 2.02], [7.61, 3.91, 4.49], [6.93, 9.54, 3.87], [3.67, 0.22, 7.94], [10.15, 5.5, 5.08], [2.89, 3.06, 7.12], [7.42, 9.08, 7.18], [4.5, 6.43, 10.53], [10.47, 10.13, 7.54], [5.06, 2.53, 8.17], [0.43, 4.3, 2.57], [6.4, 4.15, 1.76], [1.99, 10.88, 9.96], [0.44, 1.54, 7.88], [2.11, 3.26, 9.82], [2.77, 6.63, 1.83], [2.25, 5.51, 8.68], [0.87, 2.09, 0.97], [7.46, 9.06, 10.79], [8.35, 7.54, 4.85], [0.14, 8.06, 10.2], [0.72, 5.54, 0.09], [3.96, 5.59, 4.15], [8.86, 7.89, 8.98], [6.13, 2.13, 3.3], [8.73, 6.22, 0.12], [1.47, 6.77, 4.21], [7.19, 4.19, 9.47], [6.43, 6.01, 4.26], [10.02, 2.18, 5.71], [10.88, 7.62, 6.17], [4.03, 0.97, 4.4], [8.05, 5.54, 6.99], [1.21, 1.91, 4.01], [3.49, 3.64, 2.38], [10.49, 0.35, 2.37], [7.75, 0.39, 1.76], [1.8, 8.71, 8.11], [10.71, 7.15, 1.88], [9.1, 3.33, 1.58], [4.8, 8.68, 8.71], [4.99, 8.65, 5.68], [2.56, 9.38, 4.24], [4.48, 3.88, 10.47], [4.84, 7.94, 3.03], [5.33, 3.09, 5.45], [1.69, 4.3, 5.08], [8.65, 8.64, 2.27], [9.84, 10.25, 0.01], [7.77, 2.35, 7.09], [7.04, 2.03, 0.07], [2.1, 0.74, 6.02]], "Ta": [[8.26, 5.59, 5.15], [0.63, 4.46, 9.29], [6.5, 9.74, 5.73], [7.41, 2.38, 1.93], [2.45, 0.32, 3.89], [3.75, 3.99, 8.65], [4.4, 7.65, 1.12], [1.37, 7.45, 0.63]]}}, "density": {"method": "The volume that VASP's r²SCAN+rVV10 gave after the learned potential's quench.", "known_error": "It was 4% from the measured density (root mean square) in 45 oxide glasses and dense films.", "g_per_cm3": 9.0}, "thermal_conductivity": {"method": "Calculated by the harmonic theory of Allen and Feldman, in r²SCAN+rVV10 without spin, by our plane-wave PAW DFT code. That relaxed the cell's atoms again at its volume, to 0.003 eV/Å, and found its force constants by perturbation theory, at 500 eV and Γ. They were interpolated to 4×4×4 wavevectors, with the long-ranged forces of the Born charges. A mode's diffusivity sums its couplings to the others by the heat flux, and we gave that sum's delta function a Gaussian's standard deviation of 1.1 meV, which is four spacings of the lower half of the modes. The modes have Bose–Einstein statistics, and the structure is frozen at every temperature. Anharmonicity, the long free paths of sound waves, any electrons' heat and a film's interfaces are left out.", "known_error": "It usually reads low, and it failed its check on films. For about 55 bulk oxide glasses at room temperature, it gave a median 0.8 of the measured value, and 0.65 to 1.1 for eight in ten. About a quarter of those were measured as diffusivities, which we multiplied by our own heat capacities. For 19 oxide and nitride films the median was 0.8 too, but that range was 0.5 to 1.6, and it predicted the changes between one laboratory's films no better than assuming none. In–Zn and In–Ga–Zn oxides read 0.45 to 0.75, and no oxide of Hf or Zr could be checked. Other temperatures are nearly unchecked, and the cold values can be much lower still, as Si₃N₄'s was at 100 K.", "at_300_k_w_per_m_k": 0.787, "along_x_y_and_z_at_300_k_w_per_m_k": [0.764, 0.794, 0.804], "by_temperature_w_per_m_k": {"100 K": 0.387, "150 K": 0.532, "200 K": 0.644, "250 K": 0.727, "300 K": 0.787, "400 K": 0.864, "500 K": 0.908, "600 K": 0.934}}, "dielectric_response": {"method": "Perturbation theory in r²SCAN+rVV10 by our DFT code, on a shifted 2×2×2 mesh, with the ions' part from the harmonic modes at Γ. One soft mode can dominate that part in a cell.", "known_error": "These weren't themselves checked against measurements. In 356 oxide cells both constants were a median 2% above those of a method in VASP, whose static constant erred by about 25% against measured oxides. That one was 1.6 to 1.8 times too high for five of nine films with much La or Zr, and only 0.4 to 0.6 of the four highest measured constants, those of Nb₂O₅, SrTa₂O₆, LaLuO₃ and a bismuth borate.", "electronic_dielectric_constant": 4.35, "static_dielectric_constant": 19.9, "mean_born_charges_e": {"Hf": 5.13, "O": -2.47, "Ta": 5.59}}, "run_times": ["r²SCAN+rVV10 relaxation, perturbation theory with a field and Allen–Feldman sums in our DFT code (103 atoms): 854 s on 16 vCPUs (AMD EPYC)."]}